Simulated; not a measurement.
{"fragment": "CHC", "formula": "C2H", "covered_by": "Si*, 19 in the cell, or 16.2 a nm²", "face": "CoSi(100)", "about": "Part of a network of reactions for the thermal atomic layer deposition of CoSi on itself. The slab was cut from the crystal at rev-vdW-DF2's lattice (a = 4.419 Å), and is 7.5 Å thick, with its lowest 50% of atoms held and Co and Si outermost. In rev-vdW-DF2 it had the lowest surface energy, by only 1 to 3%, of 29 endings of 6 low-index faces that aren't polar, each in its smallest cell, at chemical potentials midway between those of the film's equilibria with its two neighbouring solids. In rev-vdW-DF2's tests of this slab with Cl, CO and an adatom, a finer k-mesh than the energies' moved an energy of adsorption by up to 0.008 eV (0.5%), a wider cell (where the site was the same) by 0.005 eV (0.3%), and more held layers by 0.01 eV (0.7%), where the percentages are of those energies' mean size. The clean slab has no moment in rev-vdW-DF2, but r²SCAN+rVV10 has a magnetic state that is 20 meV an atom lower, which isn't used.", "method": "Plane-wave PAW DFT in our DFT code. rev-vdW-DF2 made the structures and vibrations, from starts that learned potentials proposed, and r²SCAN+rVV10, optB88-vdW and RPBE are single points on those structures. optB88-vdW is close kin to rev-vdW-DF2, so their agreement shows little. RPBE has no dispersion, so it binds large fragments too weakly, to the slab and to each other. A star marks what is adsorbed. Energies are electronic, with no zero-point energy unless they say so. PET-MAD ran with D3 dispersion. The slab is Co48Si48, with its lowest 48 atoms held, in a cell of 1.17 nm² by 25 Å, with a dipole correction. Its k-mesh is 2×2 shifted for structures and 3×3 for energies, which are extrapolated from a Gaussian smearing of 0.2 eV. Each energy had a search for lower electronic states. rev-vdW-DF2's also tested for a magnet, and the other methods have spin only where it found one. In a bond or a structure the slab's atoms are marked (s) and the layer's (l), and z is from the slab's highest atom under the layer alone. Atoms count as bonded within 1.22 times the sum of their covalent radii plus 0.1 Å, and hollows of different stacking aren't told apart. Wavenumbers are with the slab held still, so by the reduced mass the stretch of a bond to one of its atoms is too low, by up to about half where that atom is much the lighter. The layer is held still too, so the stretch of a heavy atom's bond to one of its light atoms can be several times too low. The layer serves as the surface. Its atoms stay near their places in the lowest arrangement found in which all touch the slab, and none of the slab's moves by over about 1.8 Å. Each energy is taken against that layer alone. Whatever the equation names is added to the whole layer. Whether such a layer would form, or last at a process's temperature, isn't tested here.", "the_layer_alone_in_rev-vdW-DF2": {"copies_by_their_bonds": {"Si to 1 Co and 1 Si": 6, "Si to 2 Co and 2 Si": 3, "Si to 1 Co": 3, "Si to 1 Si": 3, "Si to 2 Co and 3 Si": 2, "Si to 1 Co and 2 Si": 1, "Si to 2 Co and 1 Si": 1}, "contacts_of_bonding_length_between_copies": {"Si–Si": 30}}, "known_errors": ["Against 9 binding energies of H, O and small molecules on Ru, Rh and Ir, derived from measurements, the mean absolute error was 0.33 eV (29% of the mean size) in rev-vdW-DF2, 0.49 (43%) in r²SCAN+rVV10, 0.33 (29%) in optB88-vdW and 0.29 (25%) in RPBE. In rev-vdW-DF2, all of them were too strong. RPBE's error is mostly that of NH₃ and two alkanes, which it binds too weakly or not at all. In rev-vdW-DF2, 7 differences between them of over 0.2 eV (0.61 on average) were 25% off, and 100% had the right sign. So rev-vdW-DF2 missed our pass mark (0.2 eV and 25%, with differences under 50% off and 85% right in sign). Trends between faces are barely tested. No measured case had a halogen, a precursor or a large ligand, or was on Mo or a compound.", "That check is of clean faces. Among spectators only two values were checked, water's binding among O on Ru and CO's barrier to burning among O on Rh (with 0.44 of a layer, against the measured 0.5), and the mean absolute error was 0.18 eV (20% of the mean size) in rev-vdW-DF2, 0.33 (37%) in r²SCAN+rVV10, 0.18 (21%) in optB88-vdW and 0.27 (30%) in RPBE. These are too few for a pass.", "A lower arrangement may exist. A fragment that is no step's reactant has seldom had such a start.", "Of 161 random states and tops on covered faces, a search twice as long from another seed found one lower by over 0.1 eV for 29 (18%), by 1.12 eV at most, and only a higher one for 25. It found one for 1 of the 2 that had none.", "In 14 random cases with no spin in the narrower cells, VASP's r²SCAN+rVV10 gave the saddles' heights over their two ends within 0.008 eV of this program's on average (1.0% of their mean size), and 0.04 eV at worst."], "search": "The learned potential PET-MAD relaxed 40 starts, and then 16 changes to the lowest. Another learned potential relaxed the lowest again, with more starts. DFT relaxed 2 of the proposed structures.", "reaction": "2 CH4(g) → CHC* + 3.5 H2(g)", "its_energy_eV": {"covered": {"r²SCAN+rVV10": 2.38, "optB88-vdW": 2.13, "RPBE": 2.87, "signs": "agree"}, "clean": {"rev-vdW-DF2": 3.26, "r²SCAN+rVV10": 3.51, "optB88-vdW": 3.22, "RPBE": 3.77}}, "rise_from_the_clean_face_eV": {"rev-vdW-DF2": -1.03, "r²SCAN+rVV10": -1.13, "optB88-vdW": -1.09, "RPBE": -0.9, "range": "0.23 eV, 22% of their mean size (0.10 eV without RPBE)", "signs": "agree"}, "in_rev-vdW-DF2": {"bonded": "C to 1 Co and 2 Si; C to 2 Si", "bonded_on_the_clean_face": "C to 1 Co and 1 Si; C to 1 Co", "bonds_to_the_slab_Å": {"C1–Si(l)": [1.81, 1.82], "C1–Co(s)": [2.31], "C2–Si(l)": [1.92, 1.94]}, "own_bonds_Å": {"C1–C2": 1.51, "C2–H3": 1.1}, "bader_charge_e": -2.76, "bader_charges_e": {"C1": -1.59, "C2": -1.22, "H3": 0.05}, "work_function_eV": {"the_layer_alone": 4.51, "with_it": 4.66}, "wavenumbers_cm-1": "326 464 503 601 792 836 1026 1102 2955", "structure_Å": "C1 0.00 0.00 2.10; C2 1.17 -0.88 2.44; H3 1.54 -0.75 3.47; Co(s) -0.42 0.31 -0.14; Si(l) -1.65 -0.61 1.64; Si(l) 0.29 1.75 1.70; Si(l) 1.06 -2.70 1.81; Si(l) 2.61 -0.67 1.15"}, "doubts": ["Some of these results are doubtful; see the notes after them."], "notes_on_the_results": {"doubts": ["CHC* moves distant atoms of the slab or the layer by up to 1.29 Å, so its energy may include a change of the face itself.", "The layer itself may not last. In rev-vdW-DF2 a structure of it in which a copy rose out of contact with the slab lay 0.44 eV lower, and was set aside."]}, "run_times": ["a search for a fragment's layers with the learned potential PET-MAD (120 atoms): 4,148 s on 16 vCPUs (AMD EPYC).", "anneals by molecular dynamics, and relaxations with a learned potential, and not DFT (115 atoms): 154 s on one shared H100.", "relaxations with a learned potential, and not DFT, 2 runs (115 to 118 atoms): 2 to 11 s each on one shared H100.", "rev-vdW-DF2 relaxation of a slab in our DFT code, 7 runs (115 to 118 atoms): 135 to 477 s each on 16 vCPUs (AMD EPYC, Intel Xeon).", "rev-vdW-DF2 single point on a slab in our DFT code, with a search for lower electronic states, 4 runs (115 to 118 atoms): 46 to 982 s each on 16 vCPUs (AMD EPYC, Intel Xeon).", "a search for a fragment's poses with the learned potential PET-MAD (118 atoms): 337 s on 16 vCPUs (AMD EPYC).", "r²SCAN+rVV10 single point on a slab in our DFT code, with a search for lower electronic states, 2 runs (115 to 118 atoms): 137 to 368 s each on 16 vCPUs (AMD EPYC, Intel Xeon).", "optB88-vdW single point on a slab in our DFT code, with a search for lower electronic states, 2 runs (115 to 118 atoms): 53 to 62 s each on 16 vCPUs (AMD EPYC).", "RPBE single point on a slab in our DFT code, with a search for lower electronic states, 2 runs (115 to 118 atoms): 49 to 101 s each on 16 vCPUs (AMD EPYC, Intel Xeon).", "rev-vdW-DF2 force constants of an adsorbate by finite differences in our DFT code (118 atoms): 1,054 s on 16 vCPUs (Intel Xeon)."]}